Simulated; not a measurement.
{"formula": "Ba6Mg7F26", "space_group": "Immm", "property": "relaxed structure and formation energy", "method": {"name": "r²SCAN", "program": "dft", "known_error": "On oxides and halides in our tests, it missed measured formation enthalpies by 0.07 eV per atom and volumes by 1% on average. Its competing phases and elements may have used any of our builds. Put on one zero, their energies agreed within 0.13 meV per atom in nine of ten, but about one magnetic run in fifty ended in another state."}, "notes": ["A learned potential took the relaxation's first steps, and DFT finished it. No distortion of lower symmetry was looked for, except any that an order of spins or orbitals brings, so the crystal may be unstable against one.", "The hull is built from a list of measured and predicted phases of these elements, in the same method. Most of those were relaxed by a learned potential and then loosely by DFT, which in a few left the potential's cell as it was.", "A label such as Ba1 counts that element's sites, in the structure's order.", "The formation energy is relative to bcc Ba, hcp Mg and F₂ molecules.", "Our list of phases has no other structure of this formula, so none was compared.", "The gap of a halide in r²SCAN is typically 25 to 35% too narrow, by our tests."], "structure": {"cell": {"a": 5.834, "b": 12.132, "c": 15.038}, "sites": [["Ba", "4i", 0, 0, 0.1468], ["Ba", "8l", 0, 0.2395, 0.351], ["Mg", "2b", 0, 0.5, 0.5], ["Mg", "4f", 0.2532, 0.5, 0], ["Mg", "4g", 0, 0.2323, 0], ["Mg", "4j", 0.5, 0, 0.2789], ["F", "4i", 0, 0, 0.4113], ["F", "4j", 0.5, 0, 0.1303], ["F", "4j", 0.5, 0, 0.4108], ["F", "8l", 0, 0.2193, 0.1274], ["F", "8n", 0.2507, 0.1123, 0], ["F", "8n", 0.2562, 0.3367, 0], ["F", "16o", 0.2322, 0.3865, 0.2421]], "relaxed_in": "r²SCAN", "before_relaxation": {"source": "a calculated one from the Materials Project", "space_group": "Immm", "cell": {"a": 5.838, "b": 12.141, "c": 15.081}, "sites": [["Ba", "4i", 0, 0, 0.1466], ["Ba", "8l", 0, 0.2399, 0.3513], ["Mg", "2b", 0, 0.5, 0.5], ["Mg", "4f", 0.253, 0.5, 0], ["Mg", "4g", 0, 0.2324, 0], ["Mg", "4j", 0.5, 0, 0.2794], ["F", "4i", 0, 0, 0.4116], ["F", "4j", 0.5, 0, 0.1298], ["F", "4j", 0.5, 0, 0.411], ["F", "8l", 0, 0.2201, 0.1271], ["F", "8n", 0.2507, 0.1124, 0], ["F", "8n", 0.2557, 0.3369, 0], ["F", "16o", 0.2316, 0.3867, 0.2422]]}}, "values": {"formation_energy_eV_per_atom": -4.008, "energy_above_hull_meV_per_atom": 1, "cohesive_energy_eV_per_atom": 5.21, "band_gap_eV": 8.07, "gap_is_direct": true, "least_direct_gap_eV": 8.07, "density_g_per_cm3": 4.64, "volume_Å3_per_atom": 13.65, "magnetic_order": "none", "dimensions_of_bonding": 3, "is_polar": false, "nearest_neighbours_Å": {"Mg–F": 1.92, "Ba–F": 2.6}, "neighbours": {"Ba1": "12 F at 2.67 to 2.98 Å [BaF₁₂ cuboctahedron]", "Ba2": "12 F at 2.60 to 3.22 Å [1 more F at 3.37 Å]", "Mg1, Mg2 and Mg3": "6 F at 1.92 to 2.06 Å [MgF₆ octahedron, angles 84 to 99°]", "Mg4": "6 F (4 at 1.96, 1 at 1.98 and 1 at 2.24 Å) [MgF₆ octahedron, uneven bonds, angles 81 to 99°]", "F1": "2 Mg at 1.96 Å (94° apart) and 2 Ba at 3.04 Å", "F2": "2 Mg at 1.96 and 2.24 Å (180° apart) and 4 Ba (2 at 2.93 and 2 at 3.17 Å)", "F3": "3 Mg (1 at 1.98 and 2 at 2.00 Å)", "F4 and F7": "1 Mg at 1.92 to 1.96 Å and 3 Ba at 2.60 to 2.98 Å", "F5": "2 Mg at 1.99 and 2.06 Å (178° apart) and 4 Ba (2 at 2.98 and 2 at 3.22 Å)", "F6": "2 Mg at 1.96 and 1.98 Å (130° apart) and 2 Ba at 2.81 Å"}, "shortest_distances_of_other_pairs_Å": {"Mg–Mg": 2.88, "Ba–Mg": 3.53}, "lowest_mixture_of_other_formulas": [{"formula": "Ba2Mg3F10", "space_group": "C2/m", "share_of_atoms": 0.897, "formation_energy_eV_per_atom": -3.988, "structure_is_from": "the Materials Project"}, {"formula": "BaF2", "space_group": "Fm-3m", "share_of_atoms": 0.103, "formation_energy_eV_per_atom": -4.183, "structure_is_from": "the Materials Project"}], "energy_above_that_mixture_meV_per_atom": 1}, "notes_on_the_results": {"notes": ["Through its 12 F, Ba1 shares faces with 5 Ba and 6 Mg, edges with 2 Ba, and corners with 6 Ba. Through its 12 F, Ba2 shares faces with 3 Ba and 4 Mg, edges with 3 Ba and 2 Mg, and corners with 6 Ba and 2 Mg. Through its 6 F, each Mg shares faces with 0 to 8 Ba, edges with 0 to 4 Ba and 0 to 2 Mg, and corners with 0 to 4 Ba and 3 to 6 Mg (Mg–F–Mg 130 to 180°).", "The relaxed crystal is itself among the listed phases, one from the Materials Project, and the Materials Project or the COD lists a sample in its space group.", "No moments survive from a start with parallel spins.", "The band gap is direct, at Γ. The valence bands are as high at a point near k = (0, 0, 0.5), to within 0.01 eV. Here k is in the reciprocal axes of the conventional cell."]}, "run_times": {"relaxation_and_ground_state": ["The learned potential PET-MAD, first guess at the structure, which DFT may not use (39 atoms): 15 s on 4 vCPUs (Intel Xeon).", "r²SCAN single point (39 atoms, 24 k-points, spin-polarised): 3 s on one H100 GPU.", "r²SCAN single point (39 atoms, 81 k-points): 76 s on 4 vCPUs (Intel Xeon Platinum 8175M).", "r²SCAN relaxation (39 atoms, 24 k-points, 5 steps): 3 s on one H100 GPU.", "r²SCAN single point with band energies (39 atoms, 24 k-points, bands at 59 k-points): 21 s on 16 vCPUs (AMD EPYC).", "r²SCAN single point with band energies (39 atoms, 24 k-points, bands at 12 k-points): 26 s on 4 vCPUs (Intel Xeon 6975P-C).", "Together these used 13 vCPU-minutes and 7 s of an H100."]}}